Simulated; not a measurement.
{"material": "amorphous SiO₂/largely crystalline HfO₂ with an oxide layer of 75% Mo and 25% Ge", "family": "dipole layers between amorphous silica and largely crystalline hafnia", "design": {"dopant": "Ge", "codopant": "Mo", "share": 75}, "added_cations_1e14_per_cm2": {"Ge": 1.81, "Mo": 5.44}, "method": "Learned potentials made this structure. NEP89 quenched the two films, and PET-MAD relaxed them, and then, with every mass set to 25 u, melted the middle of the stack at 5000 K, held it at 3200 K for 4.5 ps, cooled it to 1400 K in 9 ps and then to 100 K, and relaxed it. r²SCAN at 500 eV (PAW, Γ point, dipole correction) then relaxed it for up to 12 steps, towards 0.12 eV/Å. Atoms tagged 0 stayed where the potentials put them, and those tagged 2 moved as one body. The undoped stacks' and crystalline oxides' values were calculated beforehand in the DFT code, with the same PAW files. A threshold shift is the vacuum step of a blank, which is the same stack with a layer of HfO₂, less this stack's.", "check_against_measurements": "This method missed its check: for six elements, differences between mean shifts were 0.32 V off, where 0.25 was allowed and predicting no change gives 0.44. That supports a large change's direction, and not its size. The other quantities are unchecked. No measured shift was compared for Ge. No measured shift was compared for Mo.", "limits": "There is no silicon channel, gate metal or fixed charge, and the layer was put at the interface by hand. The potentials have no explicit long-range electrostatics. PET-MAD's energies favour large dipoles more than r²SCAN's do, so it probably exaggerates differences between layers. The slab's free faces can set its gap. The melt's height is fixed by an assumed volume for each oxide, which the added thickness mostly repeats.", "note": "This is one small glass. Its step scatters from glass to glass by 0.6 to 1.2 V, depending on the layer, so only the mean of many is a prediction. A state's shares are as the DFT code divides it among the atoms, and another division would give other shares.", "zero_of_the_shifts": "The blank only adds HfO₂ to HfO₂, which should shift nothing, yet its vacuum step lies 0.26 ± 0.05 V from that of the stack with no layer, for an unknown cause. So the zero of these shifts is unsure by about that much, and those from the blank were mostly more negative than the measured ones. This layer's mean shift is negative from the blank and positive from the stack with no layer, so the calculation doesn't show which way it moves a threshold.", "threshold_shift_of_all_cells_V": {"mean": -0.179, "standard_error": 0.084, "cells": 123, "mean_from_the_stack_with_no_layer": 0.086}, "r2SCAN": {"vacuum_step_hafnia_less_silica_eV": -2.658, "slab_gap_eV": 1.984, "highest_filled_state_shares": {"Si": 0.01, "O": 0.95, "Hf": 0.0, "Mo": 0.01, "Ge": 0.02}, "lowest_empty_state_shares": {"Si": 0.0, "O": 0.38, "Hf": 0.04, "Mo": 0.58, "Ge": 0.0}, "threshold_shift_V": 1.118, "largest_force_left_eV_per_angstrom": 0.381, "dopants": {"Ge": {"effective_coordination_number": 3.8, "oxygen_bond_angstrom": 1.749, "share_of_its_oxygens_on_Si": 0.12, "share_of_its_oxygens_on_Hf": 0.5}, "Mo": {"effective_coordination_number": 3.78, "oxygen_bond_angstrom": 1.778, "share_of_its_oxygens_on_Si": 0.23, "share_of_its_oxygens_on_Hf": 0.38}}, "Si_O_Si_bridges": 44, "oxygens_on_one_Si": 8, "O_O_bonds": 0}, "structure_from_the_learned_potentials": {"cell_angstrom": [10.5, 10.5, 31.0], "elements": "Si O Si O O O O Si Si Si O Si Si O O O O O Si O O O Si Si O O Si O O Si Si O Si O O O O O Si O O Si O O O O O Si Si O O O O Si Si O O O O O O Si Si O O O O Si O Si O O O Hf Hf O Hf Hf O Hf Hf O O O O O O O O O Hf Hf Hf O O O O O O O Hf Hf Hf Hf O O O O Hf O O O Hf O O Hf O O O O O Hf O O O O O Hf O O O O Hf O Hf Hf Hf Hf O O O O O Hf O O Mo Mo O O O Mo O O Ge O O Mo O O O Ge O O O O O O O Mo O O Mo O", "tags": "111110010000110110011101010101100001001110000101001011000001110010111011222111211211211111222111121211121212111112122212112122121112111112111221111111111111111111111111111111", "positions_angstrom": [[6.425, 6.842, 9.847], [0.424, 9.284, 12.222], [1.431, 2.59, 10.528], [5.37, 3.779, 12.215], [7.191, 0.318, 10.039], [4.228, 0.771, 6.185], [3.615, 0.023, 8.54], [0.077, 6.689, 10.321], [8.544, 1.323, 6.301], [1.654, 8.799, 6.805], [7.317, 7.693, 6.282], [6.32, 3.353, 6.337], [9.775, 4.024, 11.939], [7.021, 3.279, 10.213], [10.498, 6.438, 8.726], [6.727, 5.787, 11.063], [10.128, 5.36, 11.162], [3.289, 8.769, 6.636], [4.272, 9.977, 7.154], [6.808, 8.306, 10.322], [10.428, 2.769, 11.142], [0.667, 2.096, 15.595], [1.027, 1.058, 6.016], [5.735, 3.192, 9.239], [3.034, 5.487, 8.202], [4.501, 2.568, 10.09], [7.544, 6.204, 6.925], [9.464, 7.815, 10.602], [8.376, 9.32, 8.165], [5.89, 9.004, 13.786], [8.504, 10.429, 14.906], [3.107, 3.1, 7.311], [0.102, 6.146, 7.146], [7.594, 2.522, 5.752], [7.888, 10.376, 5.885], [8.295, 9.592, 12.062], [9.104, 5.886, 6.618], [1.35, 9.315, 8.347], [3.989, 3.557, 11.312], [9.765, 10.417, 10.076], [1.494, 7.212, 10.842], [2.081, 4.222, 7.846], [1.308, 1.248, 7.622], [0.946, 4.78, 6.839], [2.177, 1.953, 5.238], [2.544, 2.929, 11.713], [8.712, 1.345, 7.945], [6.926, 9.65, 11.171], [7.343, 9.203, 6.885], [6.665, 4.953, 6.344], [1.912, 8.52, 15.776], [1.139, 9.95, 5.758], [5.762, 9.702, 12.311], [4.081, 5.637, 9.389], [8.544, 0.18, 9.069], [5.803, 9.532, 7.277], [6.145, 2.661, 7.815], [0.892, 7.412, 6.497], [7.179, 6.339, 8.504], [8.188, 3.95, 12.341], [1.505, 3.62, 9.259], [9.677, 9.276, 11.263], [2.012, 0.276, 8.733], [4.918, 3.121, 5.5], [3.139, 7.61, 13.056], [10.025, 1.533, 5.656], [1.718, 1.057, 10.107], [6.811, 4.232, 11.516], [5.291, 4.692, 8.902], [3.613, 2.255, 6.011], [4.82, 7.045, 9.549], [9.556, 9.305, 15.426], [2.072, 9.735, 23.913], [9.078, 8.064, 25.043], [0.339, 5.627, 23.435], [3.834, 3.754, 22.156], [9.076, 2.757, 22.818], [7.353, 0.633, 20.646], [9.087, 4.638, 23.94], [7.318, 2.756, 17.135], [5.713, 7.992, 21.29], [7.328, 6.819, 25.171], [0.23, 9.065, 21.649], [7.292, 1.228, 22.677], [5.576, 1.671, 24.618], [2.096, 9.969, 20.302], [7.313, 6.468, 21.562], [5.569, 1.672, 20.953], [7.641, 1.421, 18.659], [3.907, 8.889, 21.623], [3.819, 0.336, 24.45], [7.32, 0.335, 24.462], [5.575, 8.072, 25.037], [3.724, 8.862, 18.048], [3.891, 1.114, 18.823], [9.146, 1.061, 13.863], [8.936, 7.122, 19.523], [3.83, 9.258, 25.753], [0.35, 6.42, 21.455], [9.078, 1.668, 24.633], [0.305, 0.499, 20.662], [8.979, 10.319, 17.916], [3.974, 0.262, 20.682], [3.838, 5.63, 23.433], [3.853, 6.27, 21.418], [2.077, 1.672, 24.615], [7.367, 4.44, 17.975], [2.067, 7.165, 23.236], [5.707, 8.509, 17.994], [3.693, 1.162, 22.581], [1.921, 2.106, 20.66], [6.475, 4.668, 15.135], [2.031, 2.691, 22.787], [5.589, 4.644, 23.93], [9.093, 1.737, 21.051], [0.317, 0.334, 24.46], [5.569, 7.164, 23.231], [3.828, 6.817, 25.174], [3.994, 5.708, 14.845], [0.324, 9.254, 25.762], [5.668, 9.763, 19.93], [1.82, 8.43, 17.802], [7.318, 9.256, 25.762], [1.724, 7.262, 19.506], [2.088, 4.642, 23.932], [0.329, 6.813, 25.18], [7.332, 3.729, 22.388], [7.343, 5.628, 23.433], [0.339, 3.715, 22.422], [7.649, 8.987, 17.697], [5.333, 2.576, 16.683], [5.577, 9.736, 23.901], [0.034, 5.901, 19.443], [5.985, 7.148, 19.476], [7.369, 5.449, 19.677], [9.008, 8.053, 21.319], [5.657, 2.669, 22.775], [2.074, 8.067, 25.042], [9.038, 9.967, 19.971], [0.282, 1.574, 18.821], [0.504, 1.154, 22.621], [9.081, 7.16, 23.235], [9.072, 9.731, 23.916], [1.989, 8.073, 21.314], [5.651, 6.994, 16.698], [8.478, 6.714, 15.846], [2.263, 8.616, 11.981], [1.533, 2.907, 18.836], [2.551, 2.659, 17.482], [5.63, 4.417, 20.133], [7.097, 9.819, 14.523], [5.601, 6.142, 15.086], [0.347, 9.66, 18.005], [6.213, 7.4, 13.763], [4.013, 4.716, 20.554], [8.771, 3.452, 15.771], [4.646, 9.166, 14.802], [10.001, 7.423, 15.707], [10.451, 3.793, 13.455], [7.345, 9.151, 21.68], [3.579, 5.047, 10.803], [2.933, 9.543, 14.807], [3.305, 9.275, 10.834], [8.386, 0.942, 16.216], [5.561, 10.482, 17.016], [0.376, 6.88, 17.314], [0.159, 6.718, 14.33], [3.097, 0.55, 15.91], [2.571, 4.445, 19.668], [9.853, 2.583, 14.69], [2.444, 10.15, 13.304], [9.117, 4.674, 20.143], [4.299, 1.152, 17.1], [0.476, 4.212, 18.29]]}, "structure_after_r2SCAN": {"cell_angstrom": [10.5, 10.5, 31.0], "elements": "Si O Si O O O O Si Si Si O Si Si O O O O O Si O O O Si Si O O Si O O Si Si O Si O O O O O Si O O Si O O O O O Si Si O O O O Si Si O O O O O O Si Si O O O O Si O Si O O O Hf Hf O Hf Hf O Hf Hf O O O O O O O O O Hf Hf Hf O O O O O O O Hf Hf Hf Hf O O O O Hf O O O Hf O O Hf O O O O O Hf O O O O O Hf O O O O Hf O Hf Hf Hf Hf O O O O O Hf O O Mo Mo O O O Mo O O Ge O O Mo O O O Ge O O O O O O O Mo O O Mo O", "tags": "111110010000110110011101010101100001001110000101001011000001110010111011222111211211211111222111121211121212111112122212112122121112111112111221111111111111111111111111111111", "positions_angstrom": [[6.443, 6.874, 9.851], [0.559, 9.399, 12.192], [1.476, 2.605, 10.554], [5.43, 3.795, 12.216], [7.219, 0.342, 10.046], [4.228, 0.771, 6.185], [3.615, 0.023, 8.54], [0.16, 6.741, 10.313], [8.544, 1.323, 6.301], [1.654, 8.799, 6.805], [7.317, 7.693, 6.282], [6.32, 3.353, 6.337], [9.836, 4.102, 11.971], [7.071, 3.326, 10.194], [10.498, 6.438, 8.726], [6.743, 5.824, 11.072], [10.221, 5.425, 11.179], [3.289, 8.769, 6.636], [4.272, 9.977, 7.154], [6.833, 8.321, 10.401], [10.499, 2.825, 11.226], [1.024, 2.363, 15.523], [1.027, 1.058, 6.016], [5.773, 3.216, 9.235], [3.034, 5.487, 8.202], [4.554, 2.584, 10.097], [7.544, 6.204, 6.925], [9.564, 7.876, 10.635], [8.376, 9.32, 8.165], [6.144, 9.461, 13.887], [8.784, 10.893, 14.763], [3.107, 3.1, 7.311], [0.102, 6.146, 7.146], [7.594, 2.522, 5.752], [7.888, 10.376, 5.885], [8.396, 9.652, 12.074], [9.104, 5.886, 6.618], [1.35, 9.315, 8.347], [4.044, 3.571, 11.314], [9.797, 10.454, 10.049], [1.588, 7.284, 10.832], [2.081, 4.222, 7.846], [1.308, 1.248, 7.622], [0.946, 4.78, 6.839], [2.177, 1.953, 5.238], [2.606, 2.942, 11.725], [8.712, 1.345, 7.945], [7.01, 9.693, 11.192], [7.343, 9.203, 6.885], [6.665, 4.953, 6.344], [2.184, 9.165, 15.832], [1.139, 9.95, 5.758], [5.891, 9.9, 12.354], [4.098, 5.651, 9.373], [8.544, 0.18, 9.069], [5.803, 9.532, 7.277], [6.145, 2.661, 7.815], [0.892, 7.412, 6.497], [7.179, 6.339, 8.504], [8.238, 4.031, 12.334], [1.527, 3.623, 9.275], [9.783, 9.349, 11.262], [2.012, 0.276, 8.733], [4.918, 3.121, 5.5], [3.248, 7.725, 13.107], [10.025, 1.533, 5.656], [1.735, 1.066, 10.115], [6.86, 4.267, 11.502], [5.304, 4.703, 8.889], [3.613, 2.255, 6.011], [4.842, 7.061, 9.536], [9.798, 9.694, 15.14], [2.384, 10.803, 23.994], [9.39, 9.132, 25.124], [0.651, 6.695, 23.516], [4.125, 4.792, 22.264], [9.405, 3.801, 22.888], [7.669, 1.687, 20.654], [9.399, 5.706, 24.022], [7.546, 3.841, 17.112], [6.019, 9.07, 21.37], [7.64, 7.887, 25.252], [0.542, 10.096, 21.766], [7.594, 2.275, 22.74], [5.888, 2.74, 24.698], [2.372, 10.938, 20.344], [7.65, 7.566, 21.662], [5.872, 2.689, 20.99], [7.952, 2.339, 18.612], [4.203, 9.941, 21.698], [4.131, 1.404, 24.531], [7.632, 1.404, 24.543], [5.887, 9.14, 25.118], [3.988, 9.738, 18.027], [4.06, 2.0, 18.802], [9.436, 1.495, 13.74], [9.24, 8.133, 19.617], [4.142, 10.326, 25.834], [0.661, 7.448, 21.541], [9.39, 2.736, 24.714], [0.624, 1.526, 20.761], [9.235, 11.242, 17.967], [4.239, 1.307, 20.72], [4.151, 6.699, 23.514], [4.089, 7.28, 21.478], [2.389, 2.74, 24.696], [7.517, 5.363, 18.18], [2.379, 8.233, 23.318], [5.982, 9.432, 18.066], [4.013, 2.197, 22.662], [2.303, 3.071, 20.762], [7.025, 5.174, 15.521], [2.348, 3.733, 22.872], [5.901, 5.712, 24.011], [9.388, 2.769, 21.101], [0.63, 1.402, 24.541], [5.881, 8.232, 23.312], [4.14, 7.885, 25.255], [4.589, 6.289, 15.174], [0.636, 10.322, 25.843], [5.926, 10.764, 19.95], [2.064, 9.31, 17.815], [7.63, 10.325, 25.843], [2.022, 8.217, 19.584], [2.4, 5.71, 24.013], [0.641, 7.881, 25.261], [7.669, 4.773, 22.53], [7.655, 6.696, 23.514], [0.663, 4.772, 22.501], [7.942, 9.87, 17.762], [5.516, 3.366, 16.714], [5.889, 10.805, 23.982], [0.326, 6.885, 19.543], [6.24, 8.138, 19.607], [7.68, 6.482, 19.81], [9.311, 9.109, 21.389], [5.99, 3.714, 22.827], [2.386, 9.135, 25.123], [9.382, 10.969, 20.036], [0.706, 2.483, 18.904], [0.786, 2.225, 22.709], [9.393, 8.229, 23.316], [9.384, 10.799, 23.997], [2.295, 9.088, 21.371], [6.086, 7.739, 16.927], [8.724, 7.282, 16.033], [2.385, 8.673, 11.984], [1.972, 3.808, 18.846], [2.737, 3.517, 17.335], [6.07, 5.454, 20.549], [7.283, 10.43, 14.526], [6.173, 6.741, 15.427], [0.592, 10.563, 17.861], [6.652, 7.896, 14.028], [4.392, 5.713, 20.671], [9.36, 3.942, 16.18], [4.88, 9.587, 14.879], [10.26, 7.969, 15.79], [10.472, 4.033, 13.513], [7.651, 10.233, 21.723], [3.628, 5.059, 10.8], [3.204, 10.129, 14.789], [3.468, 9.292, 10.86], [8.826, 1.499, 16.029], [5.86, 11.32, 17.032], [0.614, 7.704, 17.48], [0.468, 7.028, 14.589], [3.482, 1.224, 15.757], [3.255, 5.216, 19.508], [10.084, 2.888, 14.889], [2.648, 10.368, 13.222], [9.398, 5.681, 20.265], [4.533, 1.928, 17.061], [0.882, 5.149, 18.534]]}, "run_times": ["melt and quench of 2 cells with the learned potential PET-MAD, 64 runs (174 atoms): 3,781 to 7,024 s each on 4 vCPUs (AMD EPYC, Intel Xeon).", "r²SCAN relaxation, 128 runs (174 atoms): 132 to 1,080 s each on 16 vCPUs (AMD EPYC, Intel Xeon).", "HSE06 single point, 3 runs (174 atoms): 662 to 1,084 s each on 16 vCPUs (AMD EPYC, Intel Xeon)."]}